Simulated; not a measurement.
{"material": "amorphous Si₃₇Ge₂₃Te₄₀", "nominal_atomic_percent": {"Ge": 23.0, "Si": 37.0, "Te": 40.0}, "how_its_cells_were_made": "A learned potential (a NEP) cooled 6 melts of about 100 atoms (starting temperature 1200 K) at 0.7 K/ps, under 0.3 GPa, and another, PET-MAD, annealed them. VASP, in r²SCAN+rVV10 without spin, then relaxed each glass's atoms and volume at 0 K. The melts were cooled under a load, which was chosen to bring six trial glasses near their measured densities. So fast a quench leaves more disorder than a real glass has, and the composition may really crystallise or unmix.", "cell": "Number 5 of 6. One cell's values scatter about the glass's.", "atoms_in_the_cell": {"Ge": 23, "Si": 37, "Te": 40}, "structure": {"method": "A learned potential's quench, last relaxed in r²SCAN+rVV10 by our DFT code.", "cubic_cell_side_angstrom": 14.255, "positions_angstrom": {"Ge": [[1.18, 7.68, 3.17], [10.72, 10.42, 3.11], [5.7, 10.75, 2.8], [3.66, 2.55, 2.22], [7.21, 10.11, 10.19], [3.5, 1.17, 12.0], [8.71, 1.52, 4.69], [2.97, 4.88, 1.99], [10.65, 8.64, 10.85], [2.42, 11.17, 4.44], [4.84, 7.39, 4.18], [12.44, 10.16, 11.46], [2.97, 7.26, 13.06], [7.45, 4.68, 9.69], [8.49, 8.88, 12.01], [11.48, 2.9, 6.06], [13.76, 0.16, 3.01], [5.18, 12.88, 6.44], [13.46, 3.2, 11.9], [10.45, 9.12, 8.49], [5.86, 10.81, 5.35], [11.03, 6.26, 10.7], [12.06, 12.22, 10.02]], "Si": [[6.09, 13.3, 8.61], [8.09, 9.27, 8.11], [3.25, 10.99, 8.69], [0.75, 4.7, 1.15], [7.98, 6.17, 6.04], [10.2, 12.73, 3.0], [1.09, 3.55, 13.43], [9.93, 7.24, 5.22], [4.59, 11.77, 12.19], [5.66, 6.23, 9.16], [12.8, 10.18, 4.29], [5.07, 8.69, 6.22], [7.26, 2.3, 10.02], [11.71, 4.19, 3.95], [2.66, 4.92, 12.24], [13.35, 7.87, 4.34], [9.01, 5.25, 11.45], [9.03, 1.35, 8.78], [8.1, 10.58, 6.14], [11.0, 9.46, 0.91], [4.9, 0.04, 4.53], [10.84, 2.03, 10.12], [11.3, 7.34, 7.13], [9.9, 3.17, 12.01], [10.85, 5.44, 8.43], [8.75, 4.67, 7.65], [11.25, 11.3, 7.9], [6.69, 7.53, 7.47], [6.83, 0.72, 3.4], [1.44, 11.22, 10.18], [8.43, 13.36, 8.66], [11.51, 6.53, 3.63], [10.14, 13.83, 5.06], [9.45, 12.37, 6.8], [9.18, 2.55, 6.78], [9.07, 9.26, 4.43], [5.23, 11.47, 9.9]], "Te": [[4.82, 7.85, 10.89], [0.15, 13.22, 9.36], [4.78, 3.56, 12.34], [3.32, 9.31, 2.6], [3.87, 4.81, 8.05], [6.24, 5.09, 4.59], [6.17, 2.29, 1.56], [5.07, 1.3, 9.2], [10.74, 6.89, 1.25], [0.19, 11.49, 2.83], [13.35, 5.92, 11.84], [8.88, 10.38, 14.12], [7.76, 12.89, 2.15], [12.55, 3.47, 8.45], [13.39, 11.25, 6.52], [7.27, 8.44, 2.83], [5.48, 10.04, 13.71], [13.08, 10.39, 13.99], [8.91, 12.14, 10.8], [7.98, 1.56, 12.35], [5.37, 13.92, 13.2], [11.6, 3.05, 13.84], [2.05, 1.41, 0.33], [1.72, 5.24, 9.82], [12.48, 0.43, 5.64], [13.95, 3.3, 3.09], [9.54, 3.31, 2.95], [7.8, 6.63, 13.13], [3.37, 2.01, 4.78], [11.57, 14.16, 1.49], [3.74, 12.95, 2.73], [13.77, 7.1, 6.69], [11.68, 0.13, 11.53], [2.82, 8.87, 7.36], [2.73, 13.05, 7.29], [2.48, 5.78, 4.44], [0.32, 7.12, 0.72], [2.09, 11.93, 12.49], [4.68, 6.33, 0.78], [0.2, 9.04, 10.26]]}}, "density": {"method": "The volume that VASP's r²SCAN+rVV10 gave after the learned potential's quench.", "known_error": "It was about 4% under the measured density in 32 chalcogenide glasses and films.", "g_per_cm3": 4.48}, "thermal_conductivity": {"method": "Calculated by the harmonic theory of Allen and Feldman, in r²SCAN+rVV10 without spin, by our plane-wave PAW DFT code. That relaxed the cell's atoms again at its volume, to 0.003 eV/Å, and found its force constants by perturbation theory, at 300 eV and Γ. They were interpolated to 4×4×4 wavevectors. The long-ranged forces of the Born charges are left out in this cell, where the filled and empty levels at that k-point, which may be a defect's, lie within 0.5 eV, and the levels there are smeared by 0.05 eV. A mode's diffusivity sums its couplings to the others by the heat flux, and we gave that sum's delta function a Gaussian's standard deviation of 0.48 meV, which is four spacings of the lower half of the modes. The modes have Bose–Einstein statistics, and the structure is frozen at every temperature. Anharmonicity, the long free paths of sound waves, any electrons' heat and a film's interfaces are left out.", "known_error": "It usually reads low, and it failed its check on changes. For about 35 chalcogenide glasses and films at room temperature, it gave a median of about 0.75 of the measured value, and 0.6 to 1.15 for eight in ten. Most bulk selenides read about 0.7, as did Ge₂Sb₂Te₅, the best-measured film, while one laboratory's films and two Te-rich glasses mostly read high. It followed the changes among bulk Ge–Ga–Se glasses, but among like tellurides it did worse than assuming none. Other temperatures are unchecked, and many such glasses soften or crystallise below 600 K.", "at_300_k_w_per_m_k": 0.162, "along_x_y_and_z_at_300_k_w_per_m_k": [0.16, 0.197, 0.13], "by_temperature_w_per_m_k": {"100 K": 0.142, "150 K": 0.153, "200 K": 0.158, "250 K": 0.161, "300 K": 0.162, "400 K": 0.164, "500 K": 0.165, "600 K": 0.165}}, "run_times": ["r²SCAN+rVV10 relaxation, perturbation theory and Allen–Feldman sums in our DFT code (100 atoms): 717 s on 16 vCPUs (AMD EPYC)."]}